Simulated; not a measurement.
{"formula": "Mn3O2F4", "space_group": "C2/m", "property": "magnetic ground state among collinear orders", "method": {"name": "r²SCAN+U (U = 1.7 eV on Mn)", "program": "dft", "known_error": "On oxides and halides with a U in our tests, it told rightly whether a magnet has a net moment or is an antiferromagnet in 158 of 184, missed measured ordered moments by 0.3 μB on average, and gave an order to 10 of 11 that really have none. Its competing phases and elements may have used any of our builds. Put on one zero, their energies agreed within 0.13 meV per atom in nine of ten, but about one magnetic run in fifty ended in another state."}, "notes": ["The moments are spins alone, and a site's is that within a sphere whose radius is about 0.4 of its atom's shortest bond.", "A label such as Mn1 counts that element's sites, in the structure's order.", "In our tests on five chlorides and bromides, the gap in r²SCAN with a U was up to 1.5 eV too narrow. We have tested no fluoride, whose gap may be several eV too narrow."], "caution": "Some of these results are doubtful; see the notes after them.", "values": {"magnetic_order": "antiferromagnetic", "kind_of_order_is_decided_in_this_method": true, "net_moment_μB_per_formula_unit": 0.0, "site_moments_μB": {"Mn1": [4.17, -4.17], "Mn2": [4.16, -4.16], "Mn3": [3.37, -3.37], "Mn4": [3.38, -3.38], "O1": [0.08, -0.08], "F2": [0.05, -0.05], "F3": [0.08, -0.08, 0.03, -0.03]}, "list_of_orders": [{"order": "the ground state's order (spins opposed in all of the Mn4–Mn4 pairs at 2.92 Å, none of the Mn2–Mn3 pairs at 3.13 Å, none of the Mn2–Mn4 pairs at 3.75 Å, half at 3.83 Å, half of the Mn1–Mn3 pairs at 3.87 Å and half of the Mn3–Mn4 pairs at 3.92 Å)", "energy_meV_per_magnetic_atom": -9.7}, {"order": "spins opposed in none of the Mn4–Mn4 pairs at 2.92 Å, none of the Mn2–Mn3 pairs at 3.13 Å, none of the Mn2–Mn4 pairs at 3.75 Å, all at 3.83 Å, all of the Mn1–Mn3 pairs at 3.87 Å and all of the Mn3–Mn4 pairs at 3.92 Å", "energy_meV_per_magnetic_atom": -7.2}, {"order": "spins opposed in all of the Mn4–Mn4 pairs at 2.92 Å, all of the Mn2–Mn3 pairs at 3.13 Å, all of the Mn2–Mn4 pairs at 3.75 Å, half at 3.83 Å, half of the Mn1–Mn3 pairs at 3.87 Å and half of the Mn3–Mn4 pairs at 3.92 Å", "energy_meV_per_magnetic_atom": -4.4}, {"order": "parallel spins", "energy_meV_per_magnetic_atom": 0}]}, "structure": {"cell": {"a": 9.007, "b": 7.091, "c": 6.993, "beta": 109.91}, "sites": [["Mn", "2a", 0, 0, 0], ["Mn", "2c", 0, 0, 0.5], ["Mn", "4i", 0.3332, 0, 0.8378], ["Mn", "4i", 0.3528, 0, 0.3304], ["O", "4i", 0.2467, 0, 0.0415], ["O", "4i", 0.4284, 0, 0.6274], ["F", "4g", 0, 0.3068, 0], ["F", "4i", 0.1291, 0, 0.3116], ["F", "8j", 0.1678, 0.1903, 0.6791]], "relaxed_in": "r²SCAN+U (U = 1.7 eV on Mn)", "starting_structure": "a calculated one from the Materials Project"}, "ground_state": {"method": "r²SCAN+U", "program": "dft", "energy_above_hull_meV_per_atom": 44}, "notes_on_the_results": {"notes": ["By their coarse meshes of k-points, the list's energies can be several meV off.", "Another structure of this formula, one from the Materials Project in space group P4_2/mnm, lies 14 meV per atom below the crystal.", "Spins are opposed in all of the Mn4–Mn4 pairs at 2.89 Å and in all of the Mn3–Mn3 pairs at 3.09 Å. The spins form (110) layers 1.7 to 1.9 Å apart, three up and three down.", "This is the lowest state found from 37 collinear starts. The list's distances and energies, per Mn, are from rougher runs with fewer k-points, on the structure relaxed from parallel spins. With the two compared states relaxed and with the full k-points, this state lies 10.5 meV per Mn below parallel spins. The list leaves out further states, from +0.8 up.", "In its magnetic order, a distortion strains the crystal by up to 0.3% and shifts atoms by up to 0.02 Å, which is averaged out in the structure that is given.", "The electrons with a U may settle in several states, and this is the lowest that a search found in this cell."]}}